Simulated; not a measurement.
{"formula": "ZrTe", "space_group": "P-6m2", "property": "Raman spectrum", "method": {"name": "harmonic modes at Γ, from force constants by perturbation theory in r²SCAN", "program": "The DFT code, with our own scripts for the modes and their symmetries", "known_error": "In our tests on 8 metals, half of 23 measured Raman lines were met within 2.1%, but three were 13 to 15% off."}, "notes": ["The lines' areas aren't calculated.", "The k-points can move a metal's low modes far: in our tests a denser mesh raised one by half in one metal, and made a large imaginary one real in another.", "The values leave out spin–orbit coupling."], "caution": "Some of these results are doubtful; see the notes after them.", "values": {"lines_allowed_by_symmetry": 1, "strongest_line_cm-1": 203, "strongest_line_percent_of_area": null, "strongest_line_efficiency_1e-9_per_cm_per_sr": null, "total_efficiency_1e-9_per_cm_per_sr": null, "lines": [{"frequency_cm-1": 203, "symmetry": "E′", "kinetic_energy_and_motion": "Zr 58%, Te 42%"}], "optical_modes_by_where_symmetry_allows_them": {"infrared": "A2″", "Raman and infrared": "E′"}}, "structure": {"cell": {"a": 3.806, "c": 3.869}, "sites": [["Zr", "1a", 0, 0, 0], ["Te", "1d", "1/3", "2/3", 0.5]], "relaxed_in": "r²SCAN", "starting_structure": "a measured one from the Crystallography Open Database"}, "ground_state": {"method": "r²SCAN", "program": "dft", "energy_above_hull_meV_per_atom": 0, "magnetic_order": "none"}, "notes_on_the_results": {"notes": ["In r²SCAN the crystal has no gap, so any laser would be in resonance.", "A separate calculation of its harmonic spectrum, by frozen waves, found no imaginary mode at its own wavevectors.", "The remaining notes are on the crystal's structure and ground state.", "The ground state's bands, in r²SCAN, touch or overlap only slightly, and that functional can close a real gap."]}, "run_times": {"this_property": ["r²SCAN DFPT Γ-point phonons with their ground state (2 atoms, 17×17×17 k-mesh): 57 s on 16 vCPUs (AMD EPYC)."]}}